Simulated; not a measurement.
{"formula": "C14H28Co3N6O20P4", "space_group": "P-1", "property": "magnetic ground state among collinear orders", "method": {"name": "r²SCAN+rVV10", "program": "dft", "known_error": "On insulators without a U in our tests, it told rightly whether a magnet has a net moment or is an antiferromagnet in 124 of 135, missed measured ordered moments by 0.4 μB on average, and gave an order to 9 of 22 that really have none. Its competing phases and elements may have used any of our builds. Put on one zero, their energies agreed within 0.13 meV per atom in nine of ten, but about one magnetic run in fifty ended in another state."}, "notes": ["The moments are spins alone, and a site's is that within a sphere whose radius is about 0.4 of its atom's shortest bond.", "A label such as Co1 counts that element's sites, in the structure's order.", "Without a U, the gap in r²SCAN+rVV10 of a compound with moments on an open d shell can be several times too narrow."], "caution": "Some of these results are doubtful; see the notes after them.", "structure": {"cell": {"a": 6.417, "b": 8.969, "c": 12.426, "alpha": 75.86, "beta": 80.57, "gamma": 79.67}, "sites": [["N", "2i", -0.0218, 0.33, 0.3566], ["N", "2i", 0.0443, 0.4249, 0.6531], ["N", "2i", 0.2549, 0.5853, 0.9447], ["H", "2i", 0.0303, 0.5075, 0.8738], ["H", "2i", 0.1218, 0.214, 0.6109], ["H", "2i", 0.0425, 0.2147, 0.354], ["H", "2i", 0.1659, 0.3638, 0.9727], ["H", "2i", 0.1543, 0.7144, 0.3804], ["H", "2i", 0.1946, 0.6994, 0.9114], ["H", "2i", 0.2478, 0.1745, 0.8246], ["H", "2i", 0.2614, 0.4292, 0.3478], ["H", "2i", 0.2984, 0.5851, 0.023], ["H", "2i", 0.3539, 0.6819, 0.6404], ["H", "2i", 0.274, 0.1797, 0.1153], ["H", "2i", 0.383, 0.3624, 0.6518], ["H", "2i", 0.3896, 0.5473, 0.8951], ["H", "2i", 0.4808, 0.8441, 0.9233], ["Co", "1a", 0, 0, 0], ["Co", "2i", 0.4368, 0.0233, 0.2883], ["C", "2i", 0.0107, 0.7276, 0.3403], ["C", "2i", 0.0462, 0.8259, 0.2202], ["C", "2i", 0.0899, 0.4842, 0.9546], ["C", "2i", 0.091, 0.4428, 0.3503], ["C", "2i", 0.2341, 0.6095, 0.6447], ["C", "2i", 0.2493, 0.4545, 0.6501], ["C", "2i", 0.476, 0.0893, 0.4923], ["P", "2i", 0.0244, 0.9708, 0.767], ["P", "2i", 0.3198, 0.7848, 0.145], ["O", "2i", 0.0226, 0.1294, 0.114], ["O", "2i", 0.0941, 0.193, 0.854], ["O", "2i", 0.1132, 0.0513, 0.3151], ["O", "2i", 0.258, 0.9482, 0.7243], ["O", "2i", 0.2924, 0.8849, 0.0265], ["O", "2i", 0.3719, 0.6129, 0.1442], ["O", "2i", 0.4108, 0.1935, 0.1344], ["O", "2i", 0.3981, 0.1654, 0.4053], ["O", "2i", 0.4717, 0.8409, 0.2041], ["O", "2i", 0.5175, 0.1461, 0.5678]], "relaxed_in": "r²SCAN+rVV10", "starting_structure": "a measured one from the Crystallography Open Database"}, "values": {"magnetic_order": "antiferromagnetic", "kind_of_order_is_decided_in_this_method": true, "net_moment_μB_per_formula_unit": 0.0, "site_moments_μB": {"Co1": [2.54, -2.54], "Co2": [2.56, -2.56], "O1": [0.04, -0.04], "O3": [0.03, -0.03], "O5": [0.04, -0.04], "O8": [0.03, -0.03], "O10": [0.03, -0.03]}, "list_of_orders": [{"order": "the ground state's order (spins opposed in all of the Co1–Co2 pairs at 4.67 Å, none at 4.96 Å and all at 8.75 Å)", "energy_meV_per_magnetic_atom": -5.7}, {"order": "spins opposed in all of the Co1–Co2 pairs at 4.67 Å, none at 4.96 Å and none at 8.75 Å", "energy_meV_per_magnetic_atom": -5.7}, {"order": "spins opposed in none of the Co1–Co2 pairs at 4.67 Å, all at 4.96 Å and all at 8.75 Å", "energy_meV_per_magnetic_atom": -5.0}, {"order": "spins opposed in none of the Co1–Co2 pairs at 4.67 Å, all at 4.96 Å and none at 8.75 Å", "energy_meV_per_magnetic_atom": -5.0}, {"order": "parallel spins", "energy_meV_per_magnetic_atom": 0}]}, "ground_state": {"method": "r²SCAN+rVV10", "program": "dft", "energy_above_hull_meV_per_atom": 176}, "notes_on_the_results": {"notes": ["By their coarse meshes of k-points, the list's energies can be several meV off.", "Spins are opposed in all of the Co1–Co2 pairs at 4.67 Å and in none at 4.96 Å.", "This is the lowest state found from 18 collinear starts. The list's distances and energies, per Co, are from rougher runs with fewer k-points, on the structure relaxed from parallel spins. With the two compared states relaxed and with the full k-points, this state lies 5.8 meV per Co below parallel spins. The list leaves out further states, from −3.7 up."]}}